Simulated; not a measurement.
{"formula": "Pd8GaAl2", "space_group": "Immm", "property": "relaxed structure and formation energy", "method": {"name": "r²SCAN", "program": "dft", "known_error": "On alloys and other crystals with few anions or none in our tests, it missed measured formation enthalpies by 0.05 eV per atom and volumes by 1.5% on average. Its competing phases and elements may have used any of our builds. Put on one zero, their energies agreed within 0.13 meV per atom in nine of ten, but about one magnetic run in fifty ended in another state."}, "notes": ["A learned potential took the relaxation's first steps, and DFT finished it. No distortion of lower symmetry was looked for, except any that an order of spins or orbitals brings, so the crystal may be unstable against one.", "The hull is built from a list of measured and predicted phases of these elements, in the same method. Most of those were relaxed by a learned potential and then loosely by DFT, which in a few left the potential's cell as it was.", "In our tests the cohesive energies of 22 transition metals missed by 0.4 eV per atom on average, and a compound carries its elements' errors in proportion.", "The states at the Fermi level are averaged over about 0.1 eV.", "A label such as Pd1 counts that element's sites, in the structure's order.", "The formation energy is relative to fcc Pd (ferromagnetic in r²SCAN, unlike the real metal; the moments lower that metal by about 10 meV per Pd atom), α-Ga and fcc Al.", "Our list of phases has no other structure of this formula, so none was compared."], "values": {"formation_energy_eV_per_atom": -0.61, "energy_above_hull_meV_per_atom": 42, "cohesive_energy_eV_per_atom": 4.5, "band_gap_eV": 0.0, "states_at_fermi_level_per_eV_per_atom": 0.3, "unenhanced_sommerfeld_coefficient_mJ_per_K2_per_mol_of_atoms": 0.7, "density_g_per_cm3": 9.91, "volume_Å3_per_atom": 14.85, "magnetic_order": "none", "dimensions_of_bonding": 3, "is_polar": false, "nearest_neighbours_Å": {"Pd–Al": 2.57, "Pd–Ga": 2.61}, "neighbours": {"Pd1": "2 Al at 2.59 Å, 7 Pd (1 at 2.63, 2 at 2.70 and 4 at 2.76 Å) and 2 Ga at 2.98 Å", "Pd2": "2 Ga at 2.61 Å, 8 Pd (2 at 2.70, 2 at 2.75 and 4 at 2.83 Å) and 2 Al at 2.79 Å [cuboctahedron]", "Pd3": "3 Al (1 at 2.57 and 2 at 2.59 Å), 1 Ga at 2.67 Å and 8 Pd at 2.75 to 3.07 Å", "Ga": "12 Pd (4 at 2.61, 4 at 2.67 and 4 at 2.98 Å) [cuboctahedron]", "Al": "10 Pd (2 at 2.57, 6 at 2.59 and 2 at 2.79 Å)"}, "shortest_distances_of_other_pairs_Å": {"Ga–Al": 3.52}, "lowest_mixture_of_other_formulas": [{"formula": "Pd13Al5", "space_group": "C2/m", "share_of_atoms": 0.627, "formation_energy_eV_per_atom": -0.714, "structure_is_by_analogy": true}, {"formula": "Pd13Ga5", "space_group": "C2/m", "share_of_atoms": 0.327, "formation_energy_eV_per_atom": -0.558, "structure_is_from": "the Materials Project"}, {"formula": "Pd5Al", "space_group": "Pnma", "share_of_atoms": 0.045, "formation_energy_eV_per_atom": -0.463, "structure_is_from": "the Materials Project"}], "energy_above_that_mixture_meV_per_atom": 42}, "structure": {"cell": {"a": 4.093, "b": 6.946, "c": 11.492}, "sites": [["Pd", "4g", 0, 0.3109, 0], ["Pd", "4i", 0, 0, 0.1415], ["Pd", "8l", 0, 0.2208, 0.3405], ["Ga", "2b", 0, 0.5, 0.5], ["Al", "4j", 0.5, 0, 0.3059]], "relaxed_in": "r²SCAN", "before_relaxation": {"source": "a calculated one from the Alexandria database", "space_group": "Immm", "cell": {"a": 4.127, "b": 7.034, "c": 11.567}, "sites": [["Pd", "4g", 0, 0.3116, 0], ["Pd", "4i", 0, 0, 0.1411], ["Pd", "8l", 0, 0.2199, 0.3406], ["Ga", "2b", 0, 0.5, 0.5], ["Al", "4j", 0.5, 0, 0.3053]]}}, "notes_on_the_results": {"notes": ["No lower state came from starting with parallel spins."]}, "run_times": {"relaxation_and_ground_state": ["The learned potential PET-MAD, first guess at the structure, which DFT may not use (11 atoms): 11 s on 4 vCPUs (Intel Xeon).", "r²SCAN single point, 5 runs (11 atoms): from 15 s (225 k-points, light settings) to 45 s (225 k-points, spin-polarised, light settings) on 4 vCPUs, summing to 2.2 min.", "r²SCAN relaxation, 2 runs (11 atoms): 11 s (240 k-points, 6 steps) and 11 s (540 k-points, 5 steps) on 16 vCPUs (AMD EPYC).", "r²SCAN single point with band energies (11 atoms, 300 k-points, bands at 233 k-points): 9 s on 16 vCPUs (AMD EPYC).", "Together these used 18 vCPU-minutes."]}}